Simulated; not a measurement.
{"formula": "YZnF6", "space_group": "Fm-3m", "property": "relaxed structure and formation energy", "method": {"name": "r²SCAN", "program": "our DFT code", "known_error": "On oxides and halides in our tests, it missed measured formation enthalpies by 0.07 eV per atom and volumes by 1% on average. Its competing phases and elements may have used any of our builds. Put on one zero, their energies agreed within 0.13 meV per atom in nine of ten, but about one magnetic run in fifty ended in another state."}, "notes": ["A learned potential took the relaxation's first steps, and DFT finished it. No distortion of lower symmetry was looked for, except any that an order of spins or orbitals brings, so the crystal may be unstable against one.", "The hull is built from a list of measured and predicted phases of these elements, in the same method. Most of those were relaxed by a learned potential and then loosely by DFT, which in a few left the potential's cell as it was.", "In our tests the cohesive energies of 22 transition metals missed by 0.4 eV per atom on average, and a compound carries its elements' errors in proportion.", "The states at the Fermi level are averaged over about 0.1 eV.", "The formation energy is relative to hcp Y (ferromagnetic in r²SCAN, unlike the real metal; the moments lower that metal by about 40 meV per Y atom), hcp Zn and F₂ molecules.", "Our list of phases has no other structure of this formula, so none was compared.", "Without a U, r²SCAN can turn an insulating oxide or halide with moments into a metal.", "r²SCAN can give a metal moments that are too large, or that the real one lacks, and can choose the wrong order."], "caution": "Some of these results are doubtful; see the notes after them.", "values": {"formation_energy_eV_per_atom": -3.067, "energy_above_hull_meV_per_atom": 154, "cohesive_energy_eV_per_atom": 4.42, "band_gap_eV": 0.0, "states_at_fermi_level_per_eV_per_atom": 0.32, "unenhanced_sommerfeld_coefficient_mJ_per_K2_per_mol_of_atoms": 0.76, "density_g_per_cm3": 3.28, "volume_Å3_per_atom": 16.98, "magnetic_order": "ferromagnetic", "kind_of_order_is_decided_in_this_method": false, "net_moment_μB_per_formula_unit": 1.0, "dimensions_of_bonding": 3, "is_polar": false, "nearest_neighbours_Å": {"Zn–F": 1.92, "Y–F": 2.16}, "neighbours": {"Y": "6 F at 2.16 Å [YF₆ octahedron]", "Zn": "6 F at 1.92 Å [ZnF₆ octahedron]", "F": "1 Zn at 1.92 Å and 1 Y at 2.16 Å"}, "lowest_mixture_of_other_formulas": [{"formula": "YF3", "space_group": "Pnma", "share_of_atoms": 0.5, "formation_energy_eV_per_atom": -4.486, "structure_is_from": "the Materials Project"}, {"formula": "ZnF2", "space_group": "P4_2/mnm", "share_of_atoms": 0.375, "formation_energy_eV_per_atom": -2.591, "structure_is_from": "the Materials Project"}, {"formula": "F2", "space_group": "C2/c", "share_of_atoms": 0.125, "formation_energy_eV_per_atom": -0.048, "structure_is_from": "the Materials Project"}], "energy_above_that_mixture_meV_per_atom": 154}, "structure": {"cell": {"a": 8.16}, "sites": [["Y", "4a", 0, 0, 0], ["Zn", "4b", 0.5, 0.5, 0.5], ["F", "24e", 0.2646, 0, 0]], "relaxed_in": "r²SCAN", "before_relaxation": {"source": "a calculated one from the Alexandria database", "space_group": "Fm-3m", "cell": {"a": 8.307}, "sites": [["Y", "4a", 0, 0, 0], ["Zn", "4b", 0.5, 0.5, 0.5], ["F", "24e", 0.2626, 0, 0]]}}, "repeats": [{"of": "relaxation and ground state", "report": ["VASP relaxed YZnF₆ again in r²SCAN, from our DFT code's structure but with its own starting spins, with VASP's own PAW files and energies of the elements. Our DFT code's values are in brackets.", "It has space group Fm-3m, with a = 8.168 Å (8.160 Å), and no atom shifted by more than 0.002 Å within the cell.", "Formation energy: −3.071 eV per atom (−3.067).", "Volume: 17.03 Å³ per atom (16.98).", "Gap: 0.00 eV (0.00).", "Net moment: 1.00 μB per formula unit (1.00).", "Largest site moment: 0.31 μB (0.31).", "Magnetism: undecided, since the lowest states are too close to rank with confidence. One has opposed spins and no net moment, and the results here are for another, which is ferromagnetic, with a net moment of 1.00 μB per formula unit (μ₀M = 0.086 T). The moments within atomic spheres, whose radii are about 0.4 of each atom's shortest bond and so grow with it, are Zn 0.31, F 0.11 μB.", "This is the lowest state found from nine collinear starts. On the structure relaxed from parallel spins, rougher runs with fewer k-points give the states these energies in meV per Zn, by the share of Zn–Zn pairs that are opposed: parallel, 0; 2/3 at 5.77 Å, +14.3; 1/4 at 5.77 Å, +23; half at 5.77 Å, +92. With the full k-points, and relaxed only where that promised a gain, the best other state lies 2.2 meV per Zn higher. The list leaves out the state without moments, which lies at +109.", "The written symmetry leaves electrons in a partly filled degenerate level, so strains that split it were tried too, and led to this state. The crystal then relaxed back to that symmetry, or nearly."], "run_times": {"this_calculation": ["The learned potential PET-OMat, finite-difference Hessian to precondition DFT's relaxation, 3 runs (8 atoms): 9 to 22 s each on 4 vCPUs (AMD EPYC), summing to 40 s."]}}], "notes_on_the_results": {"notes": ["Through its 6 F, Y shares corners with 6 Zn. Through its 6 F, Zn shares corners with 6 Y.", "The magnetic order is undecided, since the lowest states are too close to rank with confidence.", "The Zn ions lie on a symmetry axis and, by a rough count from the net moment, may have their d level partly filled. Uniform strains that split it led to no clearly lower state, but no run started from a Jahn–Teller distortion that alternates from ion to ion. So r²SCAN could have missed a gap that needs such a distortion, or an order of the orbitals or charges."]}, "run_times": {"relaxation_and_ground_state": ["The learned potential PET-MAD, first guess at the structure, which DFT may not use (8 atoms): 9 s on 4 vCPUs (AMD EPYC).", "Our DFT code, r²SCAN single point, 13 runs: from 3 s (8 atoms, 128 k-points, spin-polarised, light settings) to 11 s (8 atoms, 1,024 k-points, spin-polarised) on 4 vCPUs (AMD EPYC), summing to 82 s.", "Our DFT code, r²SCAN single point, 2 runs (spin-polarised): 10 s (32 atoms, 64 k-points, light settings) and 10 s (16 atoms, 512 k-points) on 16 vCPUs (AMD EPYC).", "Our DFT code, r²SCAN relaxation, 4 runs (spin-polarised): from 7 s (8 atoms, 7×7×7 k-mesh, 5 steps) to 30 s (32 atoms, 256 k-points, 2 steps) on 16 vCPUs (AMD EPYC), summing to 84 s.", "Our DFT code, r²SCAN relaxation, 3 runs (32 atoms, spin-polarised): from 2.0 min (196 k-points, 2 steps) to 4.4 min (100 k-points, 5 steps) on 32 vCPUs (AMD EPYC), summing to 8.4 min.", "Our DFT code, r²SCAN single point (32 atoms, 196 k-points, spin-polarised): 4.4 min on 16 vCPUs (AMD EPYC).", "Our DFT code, r²SCAN single point with band energies (8 atoms, 1,024 k-points, bands at 72 k-points, spin-polarised): 7 s on 16 vCPUs (AMD EPYC).", "Our DFT code, r²SCAN single point with band energies (8 atoms, 1,024 k-points, bands at 5 k-points, spin-polarised): 17 s on 4 vCPUs (Intel Xeon).", "Together these used 6.3 vCPU-hours."]}}